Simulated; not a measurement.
{"material": "ScGa₃ on GaN(000-1)", "family": "contacts to nitride semiconductors", "design": {"semiconductor": "GaN", "face": "(000-1)", "contact": "ScGa3"}, "name": "ScGa₃ on GaN(000-1)", "semiconductor": "GaN", "semiconductor_face": "(000-1)", "contact": "ScGa3", "contact_structure": "relaxed from COD 1523115", "contact_space_group": "Pm-3m", "spin": "none, so any magnetic order is left out", "terminating_element": null, "segregated_element": null, "method": "Periodic cells of alternating semiconductor and contact, each with two interfaces and its own orientation of the contact, which takes the strain. The learned potential PET-MAD chose each cell's endings and arrangement. Our DFT code then relaxed all but the semiconductor's middle in r²SCAN (PAW, 480 eV). A barrier joins r²SCAN's Fermi level to the bulk's HSE06 band edges through the electrostatic potential in that middle, with spin–orbit coupling in the valence edge. It is the named face's, and the interface energy is the mean of that face's and the opposite one's. The interface energy is against the bulk semiconductor and the strained contact, whose strain energy is the learned potential's, at the chemical potentials given, which are in the middle of any range that is left free, and against the pure element for any added atoms. That with no reservoir has each cell at the potentials that favour it least, of those that the two crystals allow. A relaxation has settled once its forces are under 0.12 eV/Å and the next step promises under 0.03 eV, or once they are under 0.35 eV/Å and two steps have gained under 0.03 eV.", "check_against_measurements": {"summary": "This method failed its comparison with measurements on such contacts. Against published electron barriers of 13 contacts on GaN and AlN, it was 1.16 eV off (root mean square), though studies of n-type and p-type layers differ by more than that among themselves. Within one study, the difference between two contacts was 1.00 eV off, which is worse than the 0.42 eV of predicting none. AlGaN₂, BN, most compounds and interface energies are unchecked. That comparison came before the search was made to favour stoichiometric faces, and a rerun of most of its cases was still worse than predicting none. The calculated gaps of GaN and AlN are 3.15 and 5.61 eV, against a measured 3.43 (Liu et al., MRS Proceedings) and 6.02 (Physical Review B 82, 075208, 2010). So these values are this method's, and aren't known to be a real contact's.", "properties": {}}, "notes": ["on this polar face the barrier is rough, as the potential's slope in the semiconductor's middle is followed in a straight line to the face", "every interface is clean and at 0 K; the search lets the outer 3 to 4 Å of each crystal mix, which for a reactive metal can take up most or all of the contact, as that may be only 11 Å thick", "the search is short and can miss the lowest arrangement, and the barriers have no image lowering or band bending", "the k-mesh is shifted to leave out the zone's centre, so states at a band's very edge aren't sampled; a negative barrier means that the Fermi level lies in the band, and its size is rough", "VASP supplied the band edges' small steps from the k-mesh to the true extrema, and the spin–orbit shift", "in choosing the cells, any more or less N than a stoichiometric face has was priced at whichever end of the semiconductor's range of chemical potentials favours it least", "the search could add or remove outer atoms, so the element that meets the contact needn't be the one that usually ends this face"], "caution": "Some of these results are doubtful; see the notes after them.", "electron_barrier_eV": 1.08, "hole_barrier_eV": 2.07, "hse06_band_gap_eV": 3.15, "interface_energy_J_per_m2": 0.42, "interface_energy_with_no_reservoir_J_per_m2": 1.68, "values_are": "means over the cells", "cells_without_a_result": 0, "barrier_standard_error_eV": 0.27, "barrier_standard_error_is": "from the 0.27 eV by which such a contact's cells usually scatter", "chemical_potentials_against_the_elements_eV": {"Ga": -0.35, "N": -0.96, "Sc": -1.04}, "cells": [{"contact_face": "(111)", "contact_strains_percent": [-4.1, -4.1], "area_angstrom2": 26.4, "formula": "Ga40N28Sc8", "electron_barrier_eV": 1.08, "hole_barrier_eV": 2.07, "interface_energy_J_per_m2": 0.42, "rough_electron_barrier_at_the_opposite_face_eV": 0.85, "k_mesh": [6, 6, 1], "largest_force_eV_per_angstrom": 0.097, "relaxation_settled": true, "thickest_mixed_layer_angstrom": 2.0, "contact_atoms": 22, "contact_atoms_over_3.6_angstrom_from_the_semiconductors": 13, "structure_from_the_learned_potential": {"lattice_angstrom": [[4.783, 2.761, 0.0], [-4.783, 2.761, 0.0], [1.422, -2.138, 38.214]], "species": ["Ga", "Ga", "Ga", "Sc", "Ga", "Sc", "N", "Sc", "N", "Ga", "N", "Ga", "N", "Ga", "Ga", "N", "N", "N", "Ga", "Ga", "Ga", "Ga", "N", "N", "N", "Ga", "Ga", "Ga", "N", "N", "N", "Ga", "Ga", "Ga", "N", "N", "N", "Ga", "Ga", "Ga", "N", "N", "N", "Ga", "Ga", "Ga", "N", "N", "N", "Ga", "Ga", "Ga", "N", "N", "N", "Ga", "Ga", "Ga", "N", "N", "N", "Ga", "Sc", "Sc", "Sc", "Ga", "Ga", "Ga", "Ga", "Sc", "Ga", "Ga", "Ga", "Sc", "Ga", "Ga"], "cartesian_positions_angstrom": [[1.007, 1.68, -15.744], [-1.46, 2.996, -15.628], [0.987, 4.429, -15.614], [3.436, 3.072, -14.355], [-2.747, 3.612, -13.171], [0.072, 2.928, -13.158], [0.012, 0.848, -12.918], [4.787, 2.856, -11.008], [0.029, 3.528, -11.007], [-1.71, 2.707, -10.878], [-3.114, 3.719, -10.042], [1.76, 2.677, -10.924], [3.124, 3.723, -10.077], [3.174, 3.686, -8.167], [-3.176, 3.688, -8.146], [-1.598, 2.751, -7.486], [1.603, 2.758, -7.481], [-0.004, 5.529, -7.517], [0.002, 3.673, -7.864], [-1.605, 2.752, -5.487], [-0.001, 0.014, -5.498], [1.606, 2.754, -5.485], [-3.19, 3.678, -4.896], [3.19, 3.679, -4.893], [-0.001, 3.683, -4.912], [-3.188, 3.682, -2.917], [3.188, 3.682, -2.917], [0.0, 3.682, -2.917], [-1.594, 2.761, -2.277], [0.0, 0.0, -2.277], [1.594, 2.761, -2.277], [-1.594, 2.761, -0.32], [0.0, 0.0, -0.32], [1.594, 2.761, -0.32], [-3.188, 3.682, 0.32], [3.188, 3.682, 0.32], [0.0, 3.682, 0.32], [-3.188, 3.682, 2.277], [3.188, 3.682, 2.277], [0.0, 3.682, 2.277], [-1.594, 2.761, 2.917], [0.0, 0.0, 2.917], [1.594, 2.761, 2.917], [-1.59, 2.766, 4.865], [0.001, -0.001, 4.865], [1.592, 2.766, 4.865], [-3.188, 3.684, 5.503], [3.189, 3.684, 5.503], [0.0, 3.684, 5.524], [-1.594, 0.924, 7.443], [-3.188, 3.686, 7.444], [0.0, 3.686, 7.48], [-1.61, 2.756, 8.102], [-0.0, 0.021, 8.102], [1.609, 2.757, 8.102], [-1.624, 2.747, 10.041], [1.628, 2.749, 10.04], [0.0, 0.042, 10.041], [0.001, 3.687, 10.518], [1.595, 0.926, 10.775], [-1.594, 0.926, 10.779], [0.005, 3.689, 12.431], [1.587, 0.926, 12.886], [-1.6, 0.926, 12.897], [-0.014, 3.692, 15.042], [-0.006, 0.932, 15.336], [-2.397, 2.306, 15.342], [2.379, 2.314, 15.33], [3.985, 2.311, 17.601], [1.587, 0.94, 17.82], [1.575, 3.697, 17.62], [-0.792, 2.338, 17.617], [0.792, 2.297, 20.362], [3.195, 3.677, 19.991], [-1.578, 3.685, 20.326], [-4.019, 2.235, 20.193]]}, "structure_relaxed_in_r2scan": {"lattice_angstrom": [[4.783, 2.761, 0.0], [-4.783, 2.761, 0.0], [1.225, -2.153, 38.089]], "species": ["Ga", "Ga", "Ga", "Sc", "Ga", "Sc", "N", "Sc", "N", "Ga", "N", "Ga", "N", "Ga", "Ga", "N", "N", "N", "Ga", "Ga", "Ga", "Ga", "N", "N", "N", "Ga", "Ga", "Ga", "N", "N", "N", "Ga", "Ga", "Ga", "N", "N", "N", "Ga", "Ga", "Ga", "N", "N", "N", "Ga", "Ga", "Ga", "N", "N", "N", "Ga", "Ga", "Ga", "N", "N", "N", "Ga", "Ga", "Ga", "N", "N", "N", "Ga", "Sc", "Sc", "Sc", "Ga", "Ga", "Ga", "Ga", "Sc", "Ga", "Ga", "Ga", "Sc", "Ga", "Ga"], "cartesian_positions_angstrom": [[1.098, 1.566, -15.658], [-1.351, 2.864, -15.563], [1.116, 4.342, -15.438], [3.524, 2.909, -14.303], [-2.712, 3.402, -13.093], [0.12, 2.718, -13.174], [0.06, 0.684, -12.803], [4.756, 2.861, -10.799], [-0.009, 3.618, -10.17], [-1.673, 2.783, -10.705], [-3.146, 3.768, -9.986], [1.663, 2.774, -10.796], [3.099, 3.763, -10.003], [3.158, 3.706, -8.076], [-3.185, 3.71, -8.067], [-1.589, 2.783, -7.453], [1.572, 2.785, -7.446], [-0.013, 5.521, -7.496], [-0.005, 3.674, -8.15], [-1.592, 2.772, -5.501], [-0.006, -0.001, -5.521], [1.583, 2.773, -5.497], [-3.196, 3.686, -4.879], [3.187, 3.687, -4.877], [-0.005, 3.691, -4.866], [-3.188, 3.682, -2.917], [3.188, 3.682, -2.917], [0.0, 3.682, -2.917], [-1.594, 2.761, -2.277], [0.0, 0.0, -2.277], [1.594, 2.761, -2.277], [-1.594, 2.761, -0.32], [0.0, 0.0, -0.32], [1.594, 2.761, -0.32], [-3.188, 3.682, 0.32], [3.188, 3.682, 0.32], [0.0, 3.682, 0.32], [-3.188, 3.682, 2.277], [3.188, 3.682, 2.277], [0.0, 3.682, 2.277], [-1.594, 2.761, 2.917], [0.0, 0.0, 2.917], [1.594, 2.761, 2.917], [-1.59, 2.765, 4.871], [0.001, -0.002, 4.87], [1.592, 2.765, 4.87], [-3.187, 3.684, 5.5], [3.19, 3.684, 5.501], [0.001, 3.684, 5.524], [-1.592, 0.924, 7.45], [-3.186, 3.686, 7.448], [0.002, 3.686, 7.488], [-1.606, 2.757, 8.097], [0.003, 0.021, 8.098], [1.611, 2.756, 8.098], [-1.62, 2.752, 10.052], [1.625, 2.75, 10.054], [0.005, 0.039, 10.054], [0.004, 3.688, 10.534], [1.598, 0.926, 10.775], [-1.591, 0.927, 10.765], [-0.014, 3.687, 12.457], [1.621, 0.934, 12.893], [-1.593, 0.931, 12.874], [0.018, 3.709, 15.04], [-0.001, 0.949, 15.302], [-2.361, 2.301, 15.319], [2.409, 2.328, 15.296], [4.002, 2.338, 17.54], [1.623, 0.953, 17.822], [1.602, 3.705, 17.589], [-0.774, 2.33, 17.573], [0.79, 2.265, 20.338], [3.191, 3.648, 19.97], [-1.577, 3.651, 20.346], [-4.015, 2.226, 20.135]]}}], "notes_on_the_results": {"notes": ["in its cell the two crystals have mixed, so the interface isn't abrupt: the barrier there is that of the mixed layer found, and not of the contact's own crystal and face, and the interface energy includes the heat of that reaction, as far as this thin cell and short search let it go", "the search could add or remove atoms at the chemical potentials given, as if from a reservoir, and the interface energy includes what that gained; had the two crystals been their only source, with pure elements left over, the same cells would give 1.68 J/m², or less if those elements reacted in turn"]}, "run_times": ["structure search with the learned potential PET-MAD (76 atoms): 367 s on 16 vCPUs (Intel Xeon).", "r²SCAN relaxation in our DFT code (76 atoms): 221 s on 16 vCPUs (Intel Xeon).", "r²SCAN single point in our DFT code (76 atoms): 293 s on 16 vCPUs (Intel Xeon)."]}